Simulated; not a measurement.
{"formula": "Ce3Zn22", "space_group": "I4_1/amd", "property": "relaxed structure and formation energy", "method": {"name": "r²SCAN", "program": "dft", "known_error": "On alloys and other crystals with few anions or none in our tests, it missed measured formation enthalpies by 0.05 eV per atom and volumes by 1.5% on average. Its competing phases and elements may have used any of our builds. Put on one zero, their energies agreed within 0.13 meV per atom in nine of ten, but about one magnetic run in fifty ended in another state."}, "notes": ["A learned potential took the relaxation's first steps, and DFT finished it. No distortion of lower symmetry was looked for, except any that an order of spins or orbitals brings, so the crystal may be unstable against one.", "The hull is built from a list of measured and predicted phases of these elements, in the same method. Most of those were relaxed by a learned potential and then loosely by DFT, which in a few left the potential's cell as it was.", "The states at the Fermi level are averaged over about 0.1 eV.", "A label such as Ce1 counts that element's sites, in the structure's order.", "The formation energy is relative to fcc Ce and hcp Zn.", "Our list of phases has no other structure of this formula, so none was compared.", "r²SCAN leaves the 4f electron of trivalent Ce at the Fermi level, which can make an insulator a metal. A partly filled 4f shell has several states in r²SCAN, and a calculation can end in one that is up to 0.1 eV per atom above the lowest.", "r²SCAN can give a metal moments that are too large, or that the real one lacks, and can choose the wrong order.", "The moment on Ce is the spin alone, without the orbital moment, which opposes the spin and is usually larger."], "values": {"formation_energy_eV_per_atom": -0.295, "energy_above_hull_meV_per_atom": 0, "cohesive_energy_eV_per_atom": 2.07, "band_gap_eV": 0.0, "states_at_fermi_level_per_eV_per_atom": 0.38, "unenhanced_sommerfeld_coefficient_mJ_per_K2_per_mol_of_atoms": 0.9, "density_g_per_cm3": 7.57, "volume_Å3_per_atom": 16.31, "magnetic_order": "antiferromagnetic", "kind_of_order_is_decided_in_this_method": true, "net_moment_μB_per_formula_unit": 0.0, "dimensions_of_bonding": 3, "is_polar": false, "nearest_neighbours_Å": {"Zn–Zn": 2.53, "Ce–Zn": 3.08}, "neighbours": {"Ce1": "20 Zn at 3.11 to 3.43 Å", "Ce2": "18 Zn at 3.08 to 3.59 Å", "Zn1": "10 Zn (4 at 2.59 and 6 at 2.61 Å) and 2 Ce at 3.43 Å [icosahedron]", "Zn2 and Zn5": "9 Zn at 2.53 to 2.80 Å and 3 Ce at 3.22 to 3.59 Å", "Zn3 and Zn4": "10 Zn at 2.58 to 2.84 Å and 2 Ce at 3.08 to 3.22 Å"}, "lowest_mixture_of_other_formulas": [{"formula": "Ce2Zn17", "space_group": "R-3m", "share_of_atoms": 0.76, "formation_energy_eV_per_atom": -0.279, "structure_is_from": "the Materials Project"}, {"formula": "CeZn5", "space_group": "P6/mmm", "share_of_atoms": 0.24, "formation_energy_eV_per_atom": -0.312, "structure_is_from": "the Materials Project"}], "energy_above_that_mixture_meV_per_atom": -8}, "measured": ["Measured: volume 17.05 Å³/atom (diffraction)."], "structure": {"origin_choice": 2, "cell": {"a": 8.792, "c": 21.094}, "sites": [["Ce", "4a", 0, 0.75, 0.125], ["Ce", "8e", 0, 0.25, 0.2528], ["Zn", "8c", 0, 0, 0], ["Zn", "16h", 0, 0.0249, 0.377], ["Zn", "16h", 0, 0.0989, 0.7362], ["Zn", "16h", 0, 0.1035, 0.116], ["Zn", "32i", 0.2321, 0.007, 0.1888]], "relaxed_in": "r²SCAN", "before_relaxation": {"source": "a calculated one from the Materials Project", "space_group": "I4_1/amd", "origin_choice": 2, "cell": {"a": 8.896, "c": 21.212}, "sites": [["Ce", "4a", 0, 0.75, 0.125], ["Ce", "8e", 0, 0.25, 0.2539], ["Zn", "8c", 0, 0, 0], ["Zn", "16h", 0, 0.0275, 0.3768], ["Zn", "16h", 0, 0.0982, 0.7373], ["Zn", "16h", 0, 0.1024, 0.1171], ["Zn", "32i", 0.2314, 0.0079, 0.1889]]}}, "notes_on_the_results": {"notes": ["The relaxed crystal is itself among the listed phases, one from the Materials Project, and the Materials Project or the COD lists a sample in its space group."]}, "run_times": {"relaxation_and_ground_state": ["The learned potential PET-MAD, first guess at the structure, which DFT may not use (50 atoms): 17 s on 4 vCPUs (AMD EPYC).", "r²SCAN single point, 7 runs (spin-polarised): from 3.1 min (50 atoms, 16 k-points) to 42 min (50 atoms, 75 k-points, light settings) on 16 vCPUs, summing to 2.3 h.", "r²SCAN single point, 13 runs (spin-polarised, light settings): from 9.8 min (50 atoms, 75 k-points) to 2.9 h (100 atoms, 32 k-points) on 32 vCPUs, summing to 8.4 h.", "r²SCAN relaxation (50 atoms, 75 k-points, spin-polarised, 6 steps): 26 min on 16 vCPUs (Intel Xeon).", "r²SCAN single point, 2 runs (light settings): 28 s (50 atoms, 75 k-points) and 9.4 min (100 atoms, 32 k-points, spin-polarised) on 16 vCPUs (Intel Xeon).", "r²SCAN single point (100 atoms, 60 k-points, spin-polarised): 8.2 min on 32 vCPUs (AMD EPYC).", "r²SCAN single point, with its SCF unconverged, 9 runs (spin-polarised, light settings): from 14 min (50 atoms, 75 k-points) to 1.7 h (100 atoms, 32 k-points) on 16 vCPUs, summing to 5.6 h.", "r²SCAN single point, out of memory (100 atoms, 60 k-points, spin-polarised): 3 s on 32 vCPUs (Intel Xeon).", "r²SCAN single point with band energies (100 atoms, 60 k-points, bands at 68 k-points, spin-polarised): 20 min on 16 vCPUs (Intel Xeon).", "Together these used 413 vCPU-hours."]}}